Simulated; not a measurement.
{"material": "amorphous Zn₅₂Sn₃₇W₁₁ oxide", "family": "amorphous oxide semiconductors", "design": {"base": "Zn", "second": "W", "second_percent": 11, "third": "Sn", "third_percent": 37, "fourth": null, "fourth_percent": 0}, "nominal_atomic_percent": {"O": 61.39, "Sn": 14.29, "W": 4.25, "Zn": 20.08}, "method": "One cell of this glass, which learned potentials quenched from the melt and DFT then relaxed. One cell's values scatter about the glass's. Springs kept the hot anions from pairing. So fast a quench leaves more disorder than a real glass has, and the composition may really crystallise or unmix. VASP then calculated the cells in r²SCAN+rVV10 at one k-point, without spin. A cell counts as relaxed if no force is over 0.15 eV/Å. A learned potential proposes how the ions follow a strain or a field, and directions in which it slides are pinned. That can leave one cell's modulus a fifth too high. The moduli are Voigt's averages, an upper bound. Neighbours are counted within 1.32 times the cation's usual distance to its three nearest anions, and their means are over the cations. The mean bond length averages each kind of bond's median. The formation energy is from the elements' crystals and molecules, whose runs had their own cutoff and k-meshes, with no correction. The electrons' responses are plain r²SCAN's. ε∞ is from our DFT code, by perturbation theory on a 3×3×3 mesh, with the cells as VASP had relaxed them. The ions' part of κ is VASP's, with Born charges from a finite field at one k-point. The spectrum is VASP's, of independent electrons on a 3×3×3 mesh, with the empty bands raised by HSE06's shift. Tauc's line is fitted where α is 30,000 to 200,000 per cm, and no gap is given where it ends well below the cells' lowest transitions. The index is at 633 nm, from our DFT code's ε∞, with that spectrum's dispersion.", "check_against_measurements": {"summary": "Against measurements on dense films and bulk glasses of oxides and oxynitrides, this method's mean error, and its root-mean-square error in a change, were: density 1% low and 5% (45 cases); Young's modulus 18% low and 21% (29 cases); index 1% high and 3% (34 cases); dielectric constant κ 3% low and 37% (76 cases); Tauc gap 13% low and 23% (31 cases, and 1 with no value). Over amorphous materials of all sorts, they were 1% high and 2% for 50 bond lengths, and 1% high and 13% for 53 coordination numbers. No formation energy or thermal conductivity was compared. Those cases had ε∞ from VASP's finite field at one k-point, so the index and κ with our DFT code's ε∞ haven't been compared with measurements.", "properties": {"density": {"bar": "met", "least_change_taken_as_resolved": "12%"}, "Young's modulus": {"bar": "missed, with an error in a change of 21% (23% among films), against a bar of 11% and 64% for predicting no change", "least_change_taken_as_resolved": "26%"}, "refractive index": {"bar": "missed, with an error in a change of 4.1% among films, against a bar of 3.5% and 19% for predicting no change", "least_change_taken_as_resolved": "7%"}, "dielectric constant κ": {"bar": "missed, with an error in a change of 37% (45% among films), against a bar of 15% and 90% for predicting no change", "least_change_taken_as_resolved": "57%"}, "mean bond length": {"bar": "missed, with an error in a change of 2.7% among films, against a bar of 2% and 22% for predicting no change", "least_change_taken_as_resolved": "4%"}, "mean coordination number": {"bar": "missed, with an error in a change of 13% (15% among films), against a bar of 10% and 69% for predicting no change", "least_change_taken_as_resolved": "17%"}}}, "atoms_in_the_cell": {"O": 60, "Sn": 14, "W": 4, "Zn": 20}, "density_g_per_cm3": 6.44, "youngs_modulus_gpa": 99.175, "mean_coordination": 5.211, "mean_bond_length_angstrom": 2.024, "formation_energy_ev_per_atom": -1.761, "static_dielectric_constant": 16.225, "refractive_index": 2.134, "tauc_gap_ev": 3.046, "bulk_modulus_gpa": 88.7, "shear_modulus_gpa": 37.748, "electronic_dielectric_constant": 4.334, "hse06_gap_between_levels_at_gamma_ev": 2.633, "failures": [], "structure_from_the_learned_potential": {"cubic_cell_side_angstrom": 10.678, "positions_angstrom": {"O": [[1.939, 2.634, 1.739], [3.859, 2.862, 10.291], [2.847, 8.132, 10.382], [6.794, 5.286, 3.363], [1.813, 0.116, 0.44], [7.366, 9.8, 4.104], [8.888, 5.967, 0.829], [2.045, 8.036, 7.792], [4.099, 9.872, 7.766], [6.216, 0.829, 6.922], [4.282, 6.929, 8.495], [9.44, 8.968, 0.786], [5.661, 4.851, 9.372], [2.749, 5.534, 0.535], [9.919, 5.064, 8.125], [0.154, 3.928, 10.661], [0.656, 8.437, 5.075], [9.828, 1.716, 8.51], [3.102, 6.443, 5.915], [1.324, 8.02, 2.05], [3.815, 2.665, 6.988], [6.423, 2.938, 0.911], [3.428, 8.799, 4.881], [5.258, 4.615, 5.81], [4.454, 3.795, 2.303], [4.239, 0.522, 5.025], [2.424, 4.803, 8.191], [6.031, 8.81, 9.968], [0.318, 6.616, 10.116], [1.852, 10.606, 3.408], [7.021, 1.352, 9.399], [9.849, 10.272, 3.025], [7.896, 7.017, 9.0], [1.244, 0.146, 6.244], [9.889, 1.34, 0.693], [8.282, 3.92, 9.984], [7.478, 3.129, 7.33], [9.203, 7.616, 3.116], [9.305, 3.879, 5.18], [9.109, 0.905, 5.752], [4.485, 0.11, 10.385], [2.417, 4.019, 4.512], [0.226, 2.249, 3.873], [0.99, 3.3, 6.401], [8.569, 2.834, 2.566], [9.393, 8.339, 6.663], [7.733, 9.821, 8.172], [6.548, 2.228, 4.418], [4.314, 0.774, 2.434], [0.406, 5.784, 5.031], [3.119, 6.287, 3.118], [7.323, 0.088, 1.526], [8.093, 6.267, 5.833], [0.499, 4.566, 2.758], [10.606, 9.609, 8.913], [5.298, 6.498, 0.839], [7.037, 8.25, 1.893], [4.205, 8.958, 2.319], [2.062, 1.134, 8.628], [5.881, 7.777, 6.196]], "Sn": [[5.966, 6.804, 9.6], [3.342, 4.531, 6.303], [5.83, 10.462, 8.786], [3.364, 7.31, 1.438], [2.307, 6.499, 9.285], [9.673, 7.218, 5.015], [2.598, 4.434, 2.484], [3.324, 1.439, 0.813], [10.522, 2.83, 1.825], [6.422, 3.414, 2.803], [0.514, 9.102, 7.074], [3.989, 8.01, 6.797], [8.201, 1.15, 7.568], [10.336, 7.244, 1.342]], "W": [[8.178, 9.532, 2.527], [0.409, 3.901, 4.818], [3.54, 10.217, 3.659], [9.644, 5.012, 9.885]], "Zn": [[0.075, 0.264, 4.641], [8.874, 8.811, 9.521], [2.782, 9.898, 9.521], [5.583, 9.634, 1.019], [7.125, 6.357, 1.861], [6.246, 6.091, 5.099], [2.799, 2.965, 8.766], [0.662, 9.968, 1.74], [0.239, 0.68, 9.825], [8.571, 2.164, 4.409], [0.597, 1.67, 7.33], [7.946, 1.768, 0.57], [4.821, 4.365, 0.397], [6.257, 0.334, 5.059], [7.563, 7.916, 7.184], [6.602, 3.257, 9.192], [8.512, 4.651, 6.83], [2.044, 7.209, 4.454], [5.797, 2.827, 6.299], [3.196, 0.78, 6.839]]}}, "structure_relaxed_by_dft": {"cubic_cell_side_angstrom": 10.635, "positions_angstrom": {"O": [[1.919, 2.644, 1.695], [3.896, 2.846, 10.226], [2.828, 8.104, 10.37], [6.721, 5.253, 3.354], [1.84, 0.12, 0.458], [7.34, 9.695, 4.117], [8.858, 5.903, 0.856], [2.013, 8.009, 7.768], [4.056, 9.834, 7.744], [6.186, 0.788, 6.907], [4.245, 6.91, 8.462], [9.466, 8.889, 0.831], [5.601, 4.814, 9.262], [2.72, 5.509, 0.546], [9.885, 5.102, 8.032], [0.127, 3.933, 10.575], [0.606, 8.475, 5.05], [9.782, 1.749, 8.472], [3.038, 6.43, 5.877], [1.344, 7.949, 2.121], [3.794, 2.661, 6.96], [6.43, 2.957, 0.885], [3.384, 8.776, 4.863], [5.208, 4.615, 5.793], [4.425, 3.692, 2.288], [4.235, 0.534, 5.004], [2.385, 4.808, 8.165], [5.993, 8.735, 9.913], [0.3, 6.617, 10.08], [1.847, 10.594, 3.368], [7.0, 1.32, 9.374], [9.798, 10.245, 3.018], [7.911, 6.928, 9.02], [1.273, 0.178, 6.233], [9.862, 1.319, 0.69], [8.215, 3.938, 9.863], [7.428, 3.09, 7.277], [9.149, 7.565, 3.131], [9.246, 3.862, 5.144], [9.112, 0.867, 5.746], [4.493, 0.114, 10.341], [2.398, 3.987, 4.471], [0.23, 2.267, 3.827], [0.989, 3.356, 6.374], [8.536, 2.835, 2.563], [9.386, 8.231, 6.748], [7.725, 9.752, 8.168], [6.532, 2.18, 4.409], [4.341, 0.78, 2.428], [0.405, 5.804, 4.967], [3.175, 6.246, 3.131], [7.31, 0.078, 1.533], [8.024, 6.253, 5.809], [0.483, 4.61, 2.708], [10.593, 9.602, 8.911], [5.281, 6.423, 0.826], [7.022, 8.19, 1.834], [4.213, 8.916, 2.323], [2.025, 1.178, 8.617], [5.842, 7.78, 6.182]], "Sn": [[5.943, 6.743, 9.542], [3.287, 4.52, 6.272], [5.807, 10.391, 8.75], [3.38, 7.271, 1.45], [2.271, 6.491, 9.259], [9.613, 7.211, 5.037], [2.6, 4.422, 2.461], [3.344, 1.454, 0.821], [10.473, 2.854, 1.775], [6.397, 3.373, 2.798], [0.508, 9.106, 7.065], [3.94, 7.978, 6.766], [8.17, 1.134, 7.544], [10.329, 7.134, 1.41]], "W": [[8.155, 9.458, 2.527], [0.388, 3.914, 4.772], [3.534, 10.187, 3.636], [9.57, 5.039, 9.79]], "Zn": [[0.133, 0.228, 4.604], [8.897, 8.74, 9.514], [2.767, 9.864, 9.496], [5.574, 9.586, 1.012], [7.126, 6.297, 1.851], [6.177, 6.09, 5.07], [2.771, 2.994, 8.75], [0.619, 9.928, 1.682], [0.279, 0.737, 9.777], [8.563, 2.093, 4.375], [0.584, 1.716, 7.273], [7.925, 1.741, 0.544], [4.837, 4.345, 0.393], [6.232, 0.277, 5.053], [7.521, 7.878, 7.184], [6.526, 3.204, 9.146], [8.435, 4.626, 6.798], [2.008, 7.224, 4.383], [5.75, 2.811, 6.249], [3.185, 0.791, 6.811]]}}, "run_times": ["r²SCAN response to a field in our DFT code, 4 runs (98 to 102 atoms): 31 to 40 s each on one H100."]}